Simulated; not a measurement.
{"material": "amorphous Ge₄₈In₁₃Se₂₇Te₁₂", "nominal_atomic_percent": {"Ge": 48.0, "In": 13.0, "Se": 27.0, "Te": 12.0}, "how_its_cells_were_made": "A learned potential (a NEP) cooled 6 melts of about 100 atoms (starting temperature 1200 K) at 0.7 K/ps, under 0.3 GPa, and another, PET-MAD, annealed them. VASP, in r²SCAN+rVV10 without spin, then relaxed each glass's atoms and volume at 0 K. The melts were cooled under a load, which was chosen to bring six trial glasses near their measured densities. So fast a quench leaves more disorder than a real glass has, and the composition may really crystallise or unmix.", "cell": "Number 6 of 6. One cell's values scatter about the glass's.", "atoms_in_the_cell": {"Ge": 50, "In": 14, "Se": 28, "Te": 12}, "structure": {"method": "A learned potential's quench, last relaxed in r²SCAN+rVV10 by our DFT code.", "cubic_cell_side_angstrom": 14.077, "positions_angstrom": {"Ge": [[3.54, 0.35, 7.38], [13.09, 8.53, 5.37], [6.21, 4.97, 8.6], [12.7, 2.58, 8.03], [5.24, 8.1, 5.33], [11.65, 6.64, 4.59], [8.3, 5.89, 0.12], [12.64, 10.87, 4.63], [10.92, 12.25, 11.49], [13.67, 0.9, 12.94], [5.8, 11.12, 8.08], [12.57, 12.86, 6.69], [10.67, 11.08, 0.81], [12.08, 6.44, 12.47], [9.69, 5.9, 12.17], [13.9, 4.06, 6.41], [9.46, 4.01, 1.45], [5.76, 2.75, 9.76], [10.98, 1.82, 6.38], [13.66, 13.15, 2.0], [8.49, 12.24, 0.97], [1.41, 0.83, 6.18], [1.25, 13.51, 4.06], [11.32, 4.06, 9.59], [0.25, 2.82, 0.43], [12.14, 8.92, 7.56], [6.13, 6.54, 10.57], [2.95, 12.57, 10.81], [8.53, 7.03, 10.33], [8.68, 12.97, 10.91], [4.95, 12.79, 12.45], [9.61, 3.5, 11.49], [7.56, 2.31, 1.75], [12.83, 10.72, 2.11], [4.81, 8.52, 11.15], [4.87, 7.84, 1.6], [7.51, 11.02, 9.93], [9.69, 0.84, 9.58], [13.25, 8.26, 11.15], [12.97, 4.57, 4.11], [2.9, 9.02, 9.64], [7.39, 13.26, 12.96], [9.29, 9.31, 9.78], [5.89, 0.68, 6.72], [12.29, 3.79, 1.75], [6.85, 1.47, 13.61], [13.98, 0.44, 8.15], [7.16, 3.08, 11.79], [3.58, 12.17, 8.46], [11.22, 9.79, 11.37]], "In": [[9.36, 6.55, 6.02], [0.54, 6.14, 7.88], [9.28, 10.6, 4.41], [4.65, 10.63, 3.98], [1.65, 10.56, 7.45], [12.67, 6.55, 1.0], [2.28, 10.08, 0.0], [2.71, 4.53, 2.0], [1.25, 6.7, 12.49], [1.2, 0.67, 10.73], [6.59, 2.88, 5.37], [7.65, 8.06, 1.65], [3.23, 0.15, 1.26], [11.81, 1.13, 2.15]], "Se": [[10.85, 7.71, 2.57], [10.16, 2.51, 13.63], [7.66, 7.97, 4.51], [7.19, 10.68, 2.32], [1.67, 2.11, 2.37], [4.34, 11.7, 0.4], [9.77, 9.3, 7.41], [1.76, 10.54, 11.41], [3.8, 7.9, 13.31], [5.66, 8.75, 7.7], [12.33, 7.03, 9.03], [3.67, 13.29, 3.69], [4.43, 1.18, 13.24], [5.6, 2.18, 3.05], [1.06, 11.2, 4.82], [6.35, 10.19, 11.9], [12.51, 1.0, 4.76], [6.7, 0.69, 9.01], [13.8, 9.31, 0.31], [4.99, 5.6, 2.47], [2.93, 8.99, 2.48], [9.94, 9.31, 13.42], [1.28, 8.12, 6.25], [11.93, 0.04, 10.4], [1.93, 3.12, 5.78], [1.05, 13.23, 0.06], [11.55, 12.94, 13.68], [8.68, 5.44, 8.42]], "Te": [[6.0, 5.2, 12.89], [9.95, 13.57, 7.11], [2.32, 4.11, 13.35], [5.14, 5.23, 6.24], [9.0, 0.18, 2.67], [6.58, 12.29, 5.86], [13.17, 10.97, 8.77], [9.32, 3.51, 5.05], [2.59, 6.3, 9.76], [0.7, 6.27, 3.04], [3.18, 2.34, 9.22], [13.23, 4.25, 11.42]]}}, "density": {"method": "The volume that VASP's r²SCAN+rVV10 gave after the learned potential's quench.", "known_error": "It was about 4% under the measured density in 32 chalcogenide glasses and films.", "g_per_cm3": 5.35}, "thermal_conductivity": {"method": "Calculated by the harmonic theory of Allen and Feldman, in r²SCAN+rVV10 without spin, by our plane-wave PAW DFT code. That relaxed the cell's atoms again at its volume, to 0.003 eV/Å, and found its force constants by perturbation theory, at 300 eV and Γ. They were interpolated to 4×4×4 wavevectors. The long-ranged forces of the Born charges are left out in this cell, where the filled and empty levels at that k-point, which may be a defect's, lie within 0.5 eV, and the levels there are smeared by 0.05 eV. A mode's diffusivity sums its couplings to the others by the heat flux, and we gave that sum's delta function a Gaussian's standard deviation of 0.39 meV, which is four spacings of the lower half of the modes. The modes have Bose–Einstein statistics, and the structure is frozen at every temperature. Anharmonicity, the long free paths of sound waves, any electrons' heat and a film's interfaces are left out.", "known_error": "It usually reads low, and it failed its check on changes. For about 35 chalcogenide glasses and films at room temperature, it gave a median of about 0.75 of the measured value, and 0.6 to 1.15 for eight in ten. Most bulk selenides read about 0.7, as did Ge₂Sb₂Te₅, the best-measured film, while one laboratory's films and two Te-rich glasses mostly read high. It followed the changes among bulk Ge–Ga–Se glasses, but among like tellurides it did worse than assuming none. Other temperatures are unchecked, and many such glasses soften or crystallise below 600 K.", "at_300_k_w_per_m_k": 0.206, "along_x_y_and_z_at_300_k_w_per_m_k": [0.202, 0.206, 0.21], "by_temperature_w_per_m_k": {"100 K": 0.183, "150 K": 0.196, "200 K": 0.202, "250 K": 0.205, "300 K": 0.206, "400 K": 0.208, "500 K": 0.208, "600 K": 0.209}}, "run_times": ["r²SCAN+rVV10 relaxation, perturbation theory and Allen–Feldman sums in our DFT code (104 atoms): 838 s on 16 vCPUs (AMD EPYC)."]}